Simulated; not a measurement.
{"formula": "Nb4ZnInC2", "space_group": "P-6m2", "property": "plasma frequency and Fermi velocity", "method": {"name": "r²SCAN", "program": "The DFT code and BoltzTraP2 26.3.1", "known_error": "In our tests on 28 metals, its plasma frequencies missed the measured ones by 13% in the median and were mostly too high, most of all in the magnets Fe and FeSn, at 1.7 and 2.6 times the measured."}, "notes": ["BoltzTraP2 interpolated the bands from 2100 irreducible k-points. The sums over the Fermi surface are at 300 K, without spin–orbit coupling. The plasma frequency is Drude's, unscreened. All electrons are taken to have one mean free path λ, which isn't calculated. Correlations that make electrons heavier are left out."], "structure": {"cell": {"a": 3.165, "c": 14.011}, "sites": [["Nb", "2g", 0, 0, 0.3265], ["Nb", "2h", "1/3", "2/3", 0.1563], ["Zn", "1a", 0, 0, 0], ["In", "1d", "1/3", "2/3", 0.5], ["C", "2i", "2/3", "1/3", 0.2401]], "relaxed_in": "r²SCAN", "starting_structure": "a calculated one from the Open Quantum Materials Database"}, "values": {"plasma_frequency_eV": 3.34, "rms_fermi_velocity_1e5_m_per_s": 4.02, "resistivity_times_mean_free_path_1e-16_ohm_m2": 19.0, "lowest_plasma_frequency_eV": 2.79, "highest_plasma_frequency_eV": 3.59, "resistivity_times_mean_free_path_along_best_axis_1e-16_ohm_m2": 16.4, "resistivity_times_mean_free_path_along_worst_axis_1e-16_ohm_m2": 28.0}, "ground_state": {"method": "r²SCAN", "program": "dft", "energy_above_hull_meV_per_atom": 40, "magnetic_order": "none"}, "notes_on_the_results": {"notes": ["The plasma frequency is 3.59 eV in the ab plane and 2.79 along c, with a root mean square of 3.34. On their own k-mesh, these sums have 0.40 states per eV and atom at the Fermi level.", "The resistivity times λ is 16.4 × 10⁻¹⁶ Ω m² in the ab plane and 28.0 along c, with a harmonic mean of 19.0."]}, "run_times": {"this_property": ["r²SCAN single point with band energies, 2 runs (8 atoms, 441 k-points): 18 s (bands at 81 k-points) and 26 s (bands at 144 k-points) on 4 vCPUs (AMD EPYC).", "r²SCAN single point with band energies, 7 runs (8 atoms, 441 k-points): from 11 s (bands at 340 k-points) to 37 s (bands at 2,100 k-points) on 16 vCPUs (AMD EPYC), summing to 2.2 min.", "BoltzTraP2, band interpolation and Boltzmann transport, 5 runs (8 atoms, 6 bands): from 5 s (81 irreducible k-points) to 44 s (2,100 irreducible k-points) on 4 vCPUs (AMD EPYC), summing to 80 s.", "Together these used 43 vCPU-minutes."]}}